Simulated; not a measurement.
{"formula": "LaCu4", "space_group": "I4/mmm", "property": "electric field gradients and quadrupole couplings", "method": {"name": "r²SCAN", "program": "dft", "known_error": "In our tests on 74 crystals, 83 quadrupole couplings of various elements lay typically 10% from the measured ones, and within 25% four times in five, though small ones can be far off."}, "notes": ["The gradients are for atoms at rest. Vzz is the tensor's principal value of largest size. A coupling is the size of eQVzz/h, for the isotope's tabulated quadrupole moment Q (Stone, IAEA, INDC(NDS)-0833, 2021). A site's number counts its element's sites in the structure's order."], "caution": "Some of these results are doubtful; see the notes after them.", "structure": {"cell": {"a": 4.159, "c": 9.834}, "sites": [["La", "2a", 0, 0, 0], ["Cu", "4d", 0, 0.5, 0.25], ["Cu", "4e", 0, 0, 0.3773]], "relaxed_in": "r²SCAN", "starting_structure": "a calculated one from the Alexandria database"}, "values": {"sites": {"La": {"Vzz_1e21_V_per_m2": null}, "Cu1": {"Vzz_1e21_V_per_m2": 2.24, "asymmetry": 0.0, "Vzz_axis": "along c", "isotope": "63Cu", "quadrupole_coupling_size_MHz": 11.9, "highest_NQR_line_MHz": 5.96}, "Cu2": {"Vzz_1e21_V_per_m2": -3.19, "asymmetry": 0.0, "Vzz_axis": "along c (towards a neighbouring Cu)", "isotope": "63Cu", "quadrupole_coupling_size_MHz": 17.0, "highest_NQR_line_MHz": 8.49}}}, "ground_state": {"method": "r²SCAN", "program": "dft", "energy_above_hull_meV_per_atom": 53, "magnetic_order": "none"}, "notes_on_the_results": {"notes": ["In 10²¹ V/m², Vzz comes out as −0.22 (asymmetry 0.00) at La. That isn't given as a value, since it changes much with the k-points.", "By Löwdin's projections, Cu1's d orbitals hold 9.77 electrons, and dxy + dx²−y² − (dxz + dyz)/2 − dz² is +0.01, with z along the axis of Vzz; Cu2's d orbitals hold 9.76 electrons, and dxy + dx²−y² − (dxz + dyz)/2 − dz² is −0.01, with z along the axis of Vzz. These counts move charge from anions to cations, so they compare only between sites with like neighbours, and to about 0.03 electron. A positive imbalance makes Vzz more positive, but uneven p orbitals, which aren't counted, often outweigh it.", "The remaining notes are on the crystal's structure and ground state.", "Another structure of this formula, a measured one (COD 1524922) in space group I-4m2, lies 45 meV per atom below the crystal."]}, "run_times": {"this_property": ["r²SCAN single point with electric field gradients, 2 runs (5 atoms): 23 s (2,025 k-points) and 57 s (4,800 k-points) on 4 vCPUs (Intel Xeon).", "r²SCAN single point (5 atoms, 1,125 k-points): 23 s on 4 vCPUs (Intel Xeon).", "Together these used 6.9 vCPU-minutes."]}}